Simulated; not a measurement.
{"subject": "Diffusion of one W adatom on Al(111) with Ti in a quarter of its top layer", "series": ["Adatoms on Al(111) with Ti in a quarter of its top layer, in which the adatom changes", "W adatoms on Al(111), with a solute in a quarter of its top layer, in which the solute changes"], "substrate": "The cell has Al₆₀Ti₄ and one adatom, in 11.28 × 11.28 Å at 60°, and is 22.4 Å high. It was cut from the fcc crystal (a = 3.990 Å in r²SCAN+rVV10), with close-packed rows along x, and its lowest 32 atoms are held. The added element's arrangement is a chosen model, p(2×2), and wasn't compared with others, such as mixed, clustered or misfitted ones. The clean slab was relaxed in each semilocal method, also from one random shake, which found nothing lower by over 0.02 eV. No other reconstruction was tried, whatever the real face does.", "method": {"r²SCAN+rVV10": "Plane-wave PAW in the DFT code, with a cutoff of 450 eV (the middle of a smooth one), 3 × 3 k-points centred on Γ, Gaussian smearing of 0.15 eV extrapolated to zero, and a dipole correction. Spin is collinear, with a free moment. Each site and saddle is converged to 0.03 eV/Å on DFT's own forces, and each saddle's DFT curvature along its path is negative or nearly zero, unless a doubt says otherwise. Forces had an SCF tolerance of 1e-6 eV an atom, which is looser than the default. Each energy had the default, and the program's search for lower electronic states.", "PBEsol": "Converged in the same way at its own lattice constant (+0.6%), with a cutoff of 420 eV. r²SCAN+rVV10's points didn't give its barriers, so it had a search of its own, from those paths.", "RPBE": "Converged in the same way at its own lattice constant (+1.9%), with a cutoff of 420 eV. Its points began at r²SCAN+rVV10's, and it had no search of its own for other sites or paths.", "search": "The learned potential PET-MAD-S v1.6.0 and then PET-OMat-S v1.0.0, corrected to this case's 33 r²SCAN+rVV10 points, proposed the structures. From 9 unlike places it found 1 site and traced 5 paths between sites, and 3 exchanges with one surface atom, of which DFT followed the lowest if it came within about 0.6 eV of the hops. Every energy here is DFT's, but which sites a saddle joins, and the stability of each point in other directions, rest on that corrected potential.", "left_out": "The energies have no zero-point or thermal part, and no spin–orbit coupling. The cell is neutral, and the surface has no defects but those named."}, "known_errors": ["No measurement on a strained, capped, alloyed or partly covered metal was compared. Against 87 measured barriers on flat faces, mostly of metals, r²SCAN+rVV10's median error is 26% (0.08 eV), more often too high than too low, which misses our mark of 20%. Between cases that share an adatom or a substrate and differ by over 0.1 eV, it has the right order in 169 of 186 pairs, with a mean error of 47% of the mean difference. The measurements have errors too, and those of different laboratories sometimes differ severalfold. On the 67 that all three have, the median errors are 25% in r²SCAN+rVV10, 26% in PBEsol and 19% in RPBE.", "Against 26 measured adsorption energies of metal atoms, nearly all on metals, r²SCAN+rVV10's median error is 26% (0.53 eV; always guessing the measured median gives 15%), and it binds too strongly in 21. That misses our mark of 10%.", "A harder search from other starts, begun on another potential, was made for 24 random cases of this sort. It changed none of 31 barriers by over 0.03 eV, and 2 more had a value in only one of the searches. Rearranged structures are only met by chance, and it met one over 0.1 eV below the usual search's lowest in 1 of those cases. In one its lowest site was 1.6 eV (20%) higher.", "In 15 random cases on flat metals, two more layers with a finer k-mesh and more vacuum changed barriers by a mean of 0.01 eV (2% of their mean size) and at most 0.03 eV, and adsorption energies by a mean of 0.04 eV (1% or less of their mean size) and at most 0.14 eV. In 1 case the larger cell gave no barrier. In one more the two cells' lowest sites were unlike structures, 2.8 eV apart.", "In 11 random cases on flat metals, a wider cell changed barriers by a mean of 0.01 eV (3% of their mean size) and at most 0.07 eV, and adsorption energies by a mean of 0.04 eV (1% of their mean size) and at most 0.11 eV. In one more the two cells' lowest sites were unlike structures, 1.1 eV apart."], "meanings": "An adsorption energy is from the clean slab and the free atom, and is negative where the atom binds. A barrier for hopping is the highest saddle on the lowest route that was found from the adatom's lowest site to a copy of it, less that site's energy. A structure counts as rearranged, and not as a site, if an atom of the slab has left its place, or if the adatom lies over 2 Å below where it would touch the slab from above (by covalent radii). In an exchange the adatom takes a surface atom's place, and that atom becomes the adatom. Its barrier also counts from the lowest site.", "doubts": ["Some of these results are doubtful; see the notes after them."], "energies_eV": {"barrier for hopping, in the easiest direction": {"r²SCAN+rVV10": 0.851, "PBEsol": 1.04, "RPBE": 0.989}, "barrier for exchange with a surface atom": {"r²SCAN+rVV10": 1.134, "RPBE": 1.101}, "adsorption energy": {"r²SCAN+rVV10": -3.811, "PBEsol": -4.88, "RPBE": -3.728}, "energy after an exchange, from the adatom's lowest site": {"r²SCAN+rVV10": -2.745}}, "not_found": ["PBEsol has no barrier for exchange with a surface atom, as it didn't converge on a saddle at the top of the path."], "agreement_between_methods": ["The barrier for hopping spans 0.189 eV among these 3 methods, or 20% of their mean size.", "The adsorption energy spans 1.152 eV among these 3 methods, or 28% of their mean size.", "Of the easiest hop and exchange, the easiest hop is lower in r²SCAN+rVV10 and RPBE.", "They agree on the sign of each energy that more than one of them gives."], "rates_per_second": {"about": "At 25, 100, 250 and 400 °C, for crossing one copy of that saddle from the site that its barrier counts from, by transition-state theory with no tunnelling or recrossing. Every method takes r²SCAN+rVV10's prefactors, which treat the adatom alone, on a held slab, as a quantum harmonic oscillator. The prefactors haven't been checked against measurements, and an error of 0.1 eV in a barrier changes a rate 49-fold at 25 °C and 5.6-fold at 400 °C.", "hopping, in the easiest direction": {"prefactor": "4.4e12, 4.4e12, 4.4e12, 4.4e12 (from vibrations of 2.2, 2.9 and 4.6 THz at the site, and 2.1 and 3.1 THz across the saddle)", "r²SCAN+rVV10": "1.8e-2, 1.4e1, 2.8e4, 1.9e6", "PBEsol": "1.2e-5, 3.9e-2, 4.2e2, 7.1e4", "RPBE": "8.5e-5, 1.9e-1, 1.3e3, 1.7e5", "fastest_over_slowest": "1.6e3, 3.6e2, 66, 26"}, "exchange with a surface atom": {"prefactor": "4.4e12, 4.4e12, 4.4e12, 4.4e12 (assumed to be that for hopping in the easiest direction, so these rates may be tenfold off or more)", "r²SCAN+rVV10": "3.0e-7, 2.1e-3, 5.2e1, 1.4e4", "RPBE": "1.1e-6, 5.9e-3, 1.1e2, 2.5e4", "fastest_over_slowest": "3.6, 2.8, 2.1, 1.8"}}, "routes_in_r²SCAN+rVV10": {"barrier for hopping, in the easiest direction": "Routes of this height span the whole plane. On the corrected potential one of them has 4 moves, of 3.5, 1.0, 1.2 and 1.0 Å, and advances by (-5.6, 0.0) Å.", "barrier for exchange with a surface atom": "On the corrected potential the Al atom that is pushed out ends 2.1 Å from where the adatom was."}, "sites_and_saddles_in_r²SCAN+rVV10": {"lowest site": {"place": "0.3 Å from a bridge", "nearest_neighbours_A": "1 Ti at 2.27", "height_over_the_clean_slab's_outermost_atom_A": 1.61, "most_displaced_atom_of_the_slab": "Al, by 0.31 Å", "adatom's_Hirshfeld_moment_muB": 0.0, "change_in_the_work_function_eV": -0.2, "atoms_around_the_adatom_A": "W 0.00 0.00 0.00; Ti -1.18 -0.01 -1.94; Al 1.89 0.02 -1.62; Al 0.34 -2.33 -1.33; Al 0.33 2.34 -1.35; Al -2.56 -2.44 -1.59; Al -2.53 2.47 -1.62; Al 0.36 -0.74 -4.09"}, "saddle of the hop": {"energy_over_the_lowest_site_eV": 0.851, "place": "an fcc hollow (above no atom of the second layer)", "nearest_neighbours_A": "1 Al at 2.54, 2 Al at 2.59", "height_over_the_clean_slab's_outermost_atom_A": 1.81, "most_displaced_atom_of_the_slab": "Al, by 0.22 Å", "adatom's_Hirshfeld_moment_muB": 3.41, "cell's_moment_muB": 3.48, "change_in_the_work_function_eV": -0.18, "adatom's_rough_share_of_the_motion_along_the_path": 0.61, "atoms_around_the_adatom_A": "W 0.00 0.00 0.00; Al 0.00 1.57 -2.01; Al 1.46 -1.04 -1.88; Al -1.46 -1.04 -1.88; Ti 2.79 1.43 -2.00; Ti -2.79 1.43 -2.00; Ti 0.00 -3.45 -2.05"}, "saddle of the exchange": {"energy_over_the_lowest_site_eV": 1.134, "nearest_neighbours_A": "1 Ti at 2.26", "height_over_the_clean_slab's_outermost_atom_A": 1.27, "most_displaced_atom_of_the_slab": "Al, by 1.95 Å, with its neighbours 1 W at 2.49, 1 Ti at 2.57 Å", "adatom's_Hirshfeld_moment_muB": 1.23, "cell's_moment_muB": 1.31, "change_in_the_work_function_eV": -0.04, "adatom's_rough_share_of_the_motion_along_the_path": 0.5, "atoms_around_the_adatom_A": "W 0.00 0.00 0.00; Ti 1.66 0.04 -1.53; Al -2.47 0.10 0.28; Al 0.14 -2.36 -1.23; Al 0.13 2.40 -1.20; Al -2.64 -2.25 -1.25; Al 0.10 -0.72 -3.67; Al -2.68 2.41 -1.25; Al 3.01 -2.45 -1.28; Al 2.99 2.53 -1.28; Al -1.28 1.69 -3.60"}, "end of the exchange": {"energy_over_the_lowest_site_eV": -2.745, "nearest_neighbours_A": "1 Al at 2.50, 1 Al at 2.63, 2 Al at 2.65, 2 Ti at 2.77, 2 Al at 2.78, 2 Al at 2.83", "height_over_the_clean_slab's_outermost_atom_A": -0.36, "most_displaced_atom_of_the_slab": "Al, by 2.18 Å, with its neighbours 1 W at 2.50 Å", "place": "in the place of the atom that it pushed out", "adatom's_Hirshfeld_moment_muB": 0.05, "cell's_moment_muB": 0.34, "change_in_the_work_function_eV": 0.07, "atoms_around_the_adatom_A": "W 0.00 0.00 0.00; Al -0.02 1.06 2.27; Al 0.00 1.63 -2.06; Al 1.42 -0.83 -2.08; Al -1.42 -0.83 -2.08; Ti -2.76 0.01 0.15; Ti 2.77 0.00 0.15; Al -1.35 -2.41 0.36; Al 1.35 -2.41 0.36; Al 1.38 2.45 0.30; Al -1.38 2.46 0.30; Al -2.83 1.64 -2.05; Al 2.83 1.64 -2.05; Al 0.00 -3.26 -2.09"}}, "in_the_other_searches": {"PBEsol": {"lowest site": {"place": "0.4 Å from a bridge", "nearest_neighbours_A": "1 Ti at 2.25", "size_of_the_adatom's_moment_muB": 0.0}, "saddle of the easiest hop": {"nearest_neighbours_A": "1 Al at 2.34, 1 Al at 2.82, 1 Al at 2.83, 2 Ti at 2.89", "size_of_the_adatom's_moment_muB": 0.0}}}, "clean_surface": {"work_function_eV": {"r²SCAN+rVV10": 4.19, "PBEsol": 4.15, "RPBE": 3.98}, "top_layer's_d_band_centre_from_the_Fermi_level_eV": {"r²SCAN+rVV10": {"Ti": 1.06}}}, "free_atom": {"moment_muB": {"r²SCAN+rVV10": 6.0, "PBEsol": 6.0, "RPBE": 6.0}, "note": "Each is that method's lowest state, while the real atom has 4 unpaired electrons (by ASE's table)."}, "notes_on_the_results": {"doubts": ["PBEsol converged on a lower saddle than the one given, which the search's last paths don't include, so it may have missed a lower route."]}, "run_times": ["r²SCAN+rVV10 relaxation of a bulk metal in the DFT code (1 atoms): 7 s on 8 vCPUs (AMD EPYC).", "r²SCAN+rVV10 relaxation of a clean slab (64 atoms): 139 s on 16 vCPUs (AMD EPYC).", "search for sites and paths on the learned potential PET-MAD-S v1.6.0 (65 atoms): 372 s on 8 vCPUs (Intel Xeon).", "r²SCAN+rVV10 single points that steer the search in the DFT code, 9 runs (65 atoms): 11 to 17 s each on one H100.", "search for sites and paths on the learned potential PET-OMat-S v1.0.0, corrected to the DFT points so far, 8 runs (65 atoms): 138 to 499 s each on 8 vCPUs (AMD EPYC, Intel Xeon).", "r²SCAN+rVV10 points that settle a minimum, and its search for lower states, in the DFT code, 2 runs (65 atoms): 55 to 86 s each on one H100.", "r²SCAN+rVV10 points that settle a saddle, and its search for lower states, in the DFT code, 3 runs (65 atoms): 29 to 55 s each on one H100.", "r²SCAN+rVV10 single point of a clean slab, with the search for lower states, in the DFT code (64 atoms): 287 s on 16 vCPUs (AMD EPYC 9755).", "r²SCAN+rVV10 states of a free atom in the DFT code (1 atoms): 31 s on 8 vCPUs (AMD EPYC).", "r²SCAN+rVV10 single points for the adatom's vibrations in the DFT code, 2 runs (65 atoms): 24 to 26 s each on one H100.", "PBEsol relaxation of a bulk metal in the DFT code (1 atoms): 5 s on 8 vCPUs (AMD EPYC).", "PBEsol relaxation of a clean slab, 2 runs (64 atoms): 14 to 130 s each on 16 vCPUs (AMD EPYC, Intel Xeon).", "PBEsol single point of a clean slab, with the search for lower states, in the DFT code (64 atoms): 128 s on 16 vCPUs (Intel Xeon 6975P-C).", "PBEsol states of a free atom in the DFT code (1 atoms): 13 s on 8 vCPUs (AMD EPYC).", "PBEsol points that settle a minimum, and its search for lower states, in the DFT code, 2 runs (65 atoms): 21 to 23 s each on one H100.", "PBEsol points that settle a saddle, and its search for lower states, in the DFT code, 5 runs (65 atoms): 33 to 122 s each on one H100.", "PBEsol single points that steer the search in the DFT code, 7 runs (65 atoms): 9 to 14 s each on one H100.", "RPBE relaxation of a bulk metal in the DFT code (1 atoms): 6 s on 8 vCPUs (AMD EPYC).", "RPBE relaxation of a clean slab, 2 runs (64 atoms): 14 to 85 s each on 16 vCPUs (AMD EPYC).", "RPBE single point of a clean slab, with the search for lower states, in the DFT code (64 atoms): 103 s on 16 vCPUs (AMD EPYC).", "RPBE states of a free atom in the DFT code (1 atoms): 13 s on 8 vCPUs (AMD EPYC).", "RPBE points that settle a minimum, and its search for lower states, in the DFT code (65 atoms): 22 s on one H100.", "RPBE points that settle a saddle, and its search for lower states, in the DFT code, 2 runs (65 atoms): 29 to 39 s each on one H100."]}